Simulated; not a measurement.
{"formula": "In3PO4", "space_group": "P6_3", "property": "phonon spectrum", "method": {"name": "harmonic phonons by finite displacements in r²SCAN", "program": "The DFT code for the forces and phonopy 4.13 for the dynamical matrices, with our own scripts for the force constants, their interpolation and the sums", "known_error": "In our tests of r²SCAN on insulators without moments, the highest optical frequency at Γ, without any longitudinal shift, was typically 1.3% from the measured one (91 crystals) and the entropy at 298 K 1.2% (62), with nine in ten within about 6 and 4%, but one soft polar mode was 30% too low. Those tests had phonopy's usual interpolation, and not this one, which hasn't been tested against measurement. It's least sure for the softest sound waves, which it can make too stiff or too soft, and so for the displacements, above all in layers, chains or molecules."}, "notes": ["The force constants are from frozen waves at 4 distinct wavevectors, on a superlattice that is at least 9 Å across.", "The LO–TO splitting is from Born charges and ε∞ found by perturbation theory with r²SCAN.", "The optical frequencies at Γ are without the shift of the longitudinal modes.", "On a superlattice under 10 Å across the displacements may be off by 5% or more, since it has few of the long waves on which they rest.", "The sums over the modes are given whether or not the crystal survives to each temperature, and leave out anharmonicity and thermal expansion.", "An instability between the calculated wavevectors could be missed, as could a weak one to a uniform strain.", "The Debye temperature is that of a Debye spectrum with the same mean frequency, and can lie far from the usual one, which rests on the sound waves.", "The remaining notes are on the crystal's structure and ground state.", "The gap of an oxide of Zn, Cd, In or tetravalent Sn in r²SCAN is often half the real one."], "values": {"has_imaginary_modes": false, "highest_frequency_cm-1": 1015, "optical_frequencies_at_gamma_cm-1": [39, 39, 50, 60, 60, 64, 64, 65, 71, 79, 79, 92, 92, 96, 108, 126, 126, 140, 140, 140, 146, 175, 175, 188, 188, 194, 195, 400, 400, 405, 405, 535, 535, 540, 540, 543, 543, 911, 913, 963, 965, 973, 973, 998, 998], "highest_longitudinal_frequency_at_gamma_cm-1": 1011, "frequencies_at_zone_boundary_cm-1": {"M": [21, 33, 39, 42, 48, 48, 54, 56, 60, 67, 68, 70, 70, 76, 88, 95, 103, 106, 130, 131, 139, 144, 148, 156, 166, 176, 179, 206, 221, 241, 398, 398, 403, 404, 535, 535, 537, 539, 546, 571, 912, 912, 964, 965, 973, 995, 1004, 1015], "L": [43, 43, 47, 47, 52, 52, 57, 57, 66, 66, 68, 68, 80, 80, 85, 85, 109, 109, 127, 127, 130, 130, 158, 158, 169, 169, 180, 180, 204, 204, 403, 403, 405, 405, 537, 537, 539, 539, 542, 542, 914, 914, 979, 979, 986, 986, 995, 995], "A": [46, 46, 49, 49, 58, 58, 60, 60, 61, 61, 74, 74, 79, 79, 83, 83, 98, 98, 124, 124, 131, 131, 153, 153, 164, 164, 175, 175, 215, 215, 404, 404, 405, 405, 538, 538, 540, 540, 541, 541, 914, 914, 985, 985, 986, 986, 988, 988]}, "dispersion_cm-1": {"(ζ, 0, 0)": {"ζ = 0": [0, 0, 0, 39, 39, 50, 60, 63, 64, 64, 65, 71, 79, 80, 92, 92, 96, 108, 126, 126, 140, 140, 146, 173, 175, 175, 188, 194, 195, 239, 400, 400, 405, 408, 535, 535, 540, 540, 543, 572, 911, 913, 963, 965, 973, 998, 998, 1011], "ζ = 1/4*": [18, 23, 28, 37, 42, 52, 58, 60, 63, 64, 65, 71, 75, 78, 90, 93, 99, 107, 125, 129, 138, 144, 148, 164, 172, 176, 182, 202, 209, 239, 398, 401, 404, 405, 535, 535, 539, 540, 544, 572, 911, 913, 964, 965, 973, 997, 1001, 1013], "ζ = 1/2": [21, 33, 39, 42, 48, 48, 54, 56, 60, 67, 68, 70, 70, 76, 88, 95, 103, 106, 130, 131, 139, 144, 148, 156, 166, 176, 179, 206, 221, 241, 398, 398, 403, 404, 535, 535, 537, 539, 546, 571, 912, 912, 964, 965, 973, 995, 1004, 1015]}, "(ζ, ζ, 0)": {"ζ = 0": [0, 0, 0, 39, 39, 50, 60, 63, 64, 64, 65, 71, 79, 80, 92, 92, 96, 108, 126, 126, 140, 140, 146, 173, 175, 175, 188, 194, 195, 239, 400, 400, 405, 408, 535, 535, 540, 540, 543, 572, 911, 913, 963, 965, 973, 998, 998, 1011], "ζ = 1/3*": [35, 35, 37, 43, 43, 44, 54, 60, 60, 63, 69, 69, 70, 82, 82, 94, 104, 104, 126, 135, 135, 144, 161, 161, 175, 175, 180, 216, 216, 228, 398, 400, 400, 404, 535, 535, 539, 540, 540, 575, 912, 912, 965, 965, 973, 1001, 1001, 1013], "ζ = 1/2": [21, 33, 39, 42, 48, 48, 54, 56, 60, 67, 68, 70, 70, 76, 88, 95, 103, 106, 130, 131, 139, 144, 148, 156, 166, 176, 179, 206, 221, 241, 398, 398, 403, 404, 535, 535, 537, 539, 546, 571, 912, 912, 964, 965, 973, 995, 1004, 1015]}, "(0, 0, ζ)": {"ζ = 0": [0, 0, 0, 39, 39, 50, 60, 60, 64, 64, 66, 71, 79, 79, 92, 92, 108, 112, 126, 126, 140, 140, 144, 146, 175, 175, 188, 188, 194, 228, 400, 400, 405, 405, 535, 540, 540, 543, 543, 551, 911, 914, 965, 973, 973, 995, 998, 998], "ζ = 1/4*": [32, 34, 42, 45, 49, 52, 54, 58, 60, 61, 67, 75, 77, 84, 86, 92, 102, 106, 123, 129, 137, 138, 147, 150, 167, 171, 177, 181, 202, 226, 402, 402, 403, 409, 533, 536, 537, 543, 545, 547, 913, 914, 974, 976, 978, 994, 994, 995], "ζ = 1/2": [46, 46, 49, 49, 58, 58, 60, 60, 61, 61, 74, 74, 79, 79, 83, 83, 98, 98, 124, 124, 131, 131, 153, 153, 164, 164, 175, 175, 215, 215, 404, 404, 405, 405, 538, 538, 540, 540, 541, 541, 914, 914, 985, 985, 986, 986, 988, 988]}}, "density_of_states": {"bin_width_cm-1": 100, "percent_of_modes": [33, 24, 5, 1, 7, 12, 0, 0, 0, 15, 2]}, "mean_frequency_cm-1": 328, "mean_frequency_by_element_cm-1": {"In": 75, "P": 610, "O": 448}, "debye_temperature_of_the_mean_frequency_K": 630, "widest_gap_cm-1": 336, "branch_groups": [{"branches": 18, "range_cm-1": [0, 112], "kinetic_energy_percent": {"In": 89}}, {"branches": 12, "range_cm-1": [123, 241], "kinetic_energy_percent": {"O": 72, "In": 16, "P": 12}}, {"branches": 4, "range_cm-1": [397, 409], "kinetic_energy_percent": {"O": 98}}, {"branches": 6, "range_cm-1": [532, 575], "kinetic_energy_percent": {"O": 76, "P": 24}}, {"branches": 2, "range_cm-1": [911, 914], "kinetic_energy_percent": {"O": 99}}, {"branches": 6, "range_cm-1": [963, 1015], "kinetic_energy_percent": {"O": 56, "P": 44}}], "zero_point_energy_meV_per_atom": 61.0, "vibrational_free_energy_meV_per_atom": {"50 K": 60, "100 K": 55, "200 K": 36, "298 K": 8, "600 K": -114, "1000 K": -330}, "vibrational_entropy_J_per_K_mol_atoms": {"50 K": 5.8, "100 K": 13.2, "200 K": 23.6, "298 K": 30.8, "600 K": 45.7, "1000 K": 57.7}, "isochoric_heat_capacity_J_per_K_mol_atoms": {"50 K": 8.3, "100 K": 12.9, "200 K": 17.0, "298 K": 19.4, "600 K": 22.8, "1000 K": 24.1}, "isochoric_specific_heat_at_298_K_J_per_g_K": 0.353, "mean_on_site_force_constant_N_per_m": {"In": 50, "P": 924, "O": 281}, "rms_displacement_along_one_axis_at_298_K_Å": {"In": 0.144, "P": 0.104, "O": 0.134}, "rms_displacement_along_one_axis_at_0_K_Å": {"In": 0.049, "P": 0.046, "O": 0.067}, "rms_displacement_by_axis_at_298_K_Å": {"In": {"c": 0.146, "perpendicular to c": 0.143}, "P": {"c": 0.091, "perpendicular to c": 0.11}, "O": {"c": 0.125, "perpendicular to c": 0.139}}}, "structure": {"cell": {"a": 8.324, "c": 4.835}, "sites": [["In", "6c", 0.0871, 0.351, 0], ["P", "2b", "1/3", "2/3", 0.5107], ["O", "2b", "1/3", "2/3", 0.1896], ["O", "6c", 0.1319, 0.5513, 0.6177]], "relaxed_in": "r²SCAN", "starting_structure": "a calculated one, made by putting other elements into a structure from the Materials Project or the Crystallography Open Database and relaxing it with the learned potential PET-OMat"}, "ground_state": {"method": "r²SCAN", "program": "dft", "energy_above_hull_meV_per_atom": 51, "magnetic_order": "none"}, "notes_on_the_results": {"notes": ["For the interpolation, each force constant, apart from the dipoles' part, which is summed by Ewald's method, is shared among its pair's periodic images, with weights that fall as the seventh power of their distance, and the shares are then adjusted to meet Born and Huang's conditions of rotational invariance and zero stress. That leaves the modes at the superlattice's own wavevectors as they were calculated.", "The zone's boundary is listed only where a wave doubles the cell. The softest mode there has 82% of its kinetic energy on In and 12% on O, and moves the atoms mostly perpendicular to c.", "The dispersion's lines are in the reciprocal axes of the conventional cell, and run from Γ up to the wave that doubles the primitive cell. A point with * is interpolated, which is least sure for the lowest branches, and can make a real mode imaginary, or an imaginary one real. At ζ = 0 the longitudinal modes have their shift for that direction. On a superlattice under 10 Å across, a low mode with * can be off by half or more, as one was in our test of HfVGe."]}, "run_times": {"this_property": ["r²SCAN single point, 73 runs: from 17 s (16 atoms, 360 k-points) to 2.3 min (32 atoms, 180 k-points) on 16 vCPUs (AMD EPYC), summing to 1.7 h.", "r²SCAN DFPT permittivity and Born charges with their ground state (16 atoms, 96 k-points, further k-points of its own for the field's response): 44 s on 16 vCPUs (AMD EPYC).", "phonopy, phonon spectrum and thermal properties from given force constants (16 atoms): 4 s on 4 vCPUs (AMD EPYC).", "phonopy, phonon spectrum and thermal properties from given force constants (16 atoms): 31 s on 1 vCPU (Intel Xeon).", "phonopy, phonon density of states from given force constants (16 atoms): 11 s on 1 vCPU (Intel Xeon).", "phonopy, phonon dispersion from given force constants (16 atoms): 1 s on 1 vCPU (Intel Xeon).", "Together these used 28 vCPU-hours."]}}